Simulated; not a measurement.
{"material": "Pm-3m Sc₃InN(100) on Cmcm TiSi₂(010)", "family": "joints between two conductors", "design": {"substrate": "TiSi2 Cmcm", "film": "Sc3InN", "fit": 1}, "method": "One abrupt interface between two stoichiometric slabs in vacuum, at 0 K, with the film strained to the substrate. Indices are on the axes of each space group's standard setting. Each crystal was relaxed beforehand in r²SCAN+rVV10 in VASP. The learned potential PET-MAD ranked its faces and endings, and with D3 chose the arrangement, and but for magnetic metals and some other magnets set the film's thinning and inner displacements and each slab's far face, which DFT holds as they are. r²SCAN+rVV10 in our DFT code (PAW, 480 eV, dipole correction) relaxed up to 6 Å on each side of the interface, and the same atoms of each slab alone, for up to three pairs of endings. The values are those of the pair with the highest work of separation less the cost of its two cuts, which is the potential's less what the bare slabs gain in DFT. That pair's bare substrate is then looked up in a table, made once beforehand, of the slabs that this library's calculations relaxed for the same cut of that face. The lowest in the same cell and on the same k-mesh is taken, unless one on another mesh, or in a smaller cell that tiles this one, is clearly lower. Any with more paired anions is passed over. The table's slab is run as it stands, in this cell and on this k-mesh, and here it's 0.27 J/m² lower than the search's own. So the work of separation, the substrate's bare levels and the contact potential are that slab's. The bare film is the search's own, and may not be its lowest.", "check_against_measurements": {"summary": "The works were compared with published values for 30 pairs. The 6 pairs of solid elements, whose values rest on estimated surface energies, were 0.27 J/m² off (root mean square), but the 24 of a metal on a carbide, nitride or boride, mostly measured as liquid drops and then raised by 28% (the median by which the solid metals' calculated surface energies exceed their liquids' measured surface tensions), were 1.3 J/m² too high on average, and their differences hardly beat predicting none (1.15 against 1.26 J/m²). The work functions of 41 faces, nearly all of elements, were 0.31 eV off, and 0.11 eV too low on average. Works between other compounds, and the distance, are unchecked. About a fifth of the library was added after this comparison: most of its magnets, ordered alloys and semimetals, every crystal of over 24 atoms, and those with Pr, Nd or a noble gas.", "properties": {"work of separation": {"bar": "missed, with an error in a change of 1.18 J/m², against a bar of 0.45 and 1.44 for predicting no change", "least_change_taken_as_resolved": "1.45 J/m²"}, "contact potential": {"bar": "missed, with an error in a change of 0.41 eV, against a bar of 0.30 and 0.82 for predicting no change", "least_change_taken_as_resolved": "0.45 eV"}}}, "warnings": ["Nothing tests how far the two crystals would react in time, or whether this interface could be grown. Other faces, endings or oxygen contents can give very different values."], "caution": "Some of these results are doubtful; see the notes after them.", "substrate": {"formula": "TiSi2", "space_group": "Cmcm", "lattice_lengths_A": [3.522, 13.501, 3.563], "face": "(010)", "cells_in_the_ending": 1, "outer_planes_before_relaxing": "Si₂, Ti at 2.0 Å, Si at 2.6 Å", "on_the_relaxed_bare_face": "each element's outermost atom lies at a depth of 0.0 Å for Si and 2.9 Å for Ti", "bare_work_function_eV": 4.91}, "film": {"formula": "Sc3InN", "space_group": "Pm-3m", "lattice_lengths_A": [4.453, 4.453, 4.453], "face": "(100)", "cells_in_the_ending": 1, "outer_planes_before_relaxing": "Sc₂N, ScIn at 2.2 Å", "on_the_relaxed_bare_face": "each element's outermost atom lies at a depth of 0.0 Å for Sc, 0.1 Å for N and 2.3 Å for In", "note": "The lattice lengths are the unstrained crystal's, and the bare levels the strained film's.", "bare_work_function_eV": 3.39}, "fit": "5 cells of Sc₃InN(100) on 8 of TiSi₂(010), with [02-1] along [10-1], in 100.4 Å² and 171 atoms; the film is strained by +1.2% and +0.1% in the plane and −0.2% along its normal", "values": {"work_of_separation_J_per_m2": 2.58, "shortest_distance_across_A": 2.67, "contact_potential_eV": -1.51}, "standard_errors": {}, "definitions": {"work_of_separation_J_per_m2": "The energy to part the interface into two relaxed slabs, with the film still strained.", "shortest_distance_across_A": "The shortest distance between an atom of the substrate and one of the film.", "contact_potential_eV": "The film's work function less the substrate's, on the bare faces that join."}, "search": ["the learned potential PET-MAD, with D3's dispersion, relaxed 48 placings of 6 pairs of endings, and has a work of separation of 2.79 J/m² for this one, against its own bare slabs", "TiSi₂ ends, before relaxing and in one cell of its face, in Si₂, Ti at 2.0 Å, Si at 2.6 Å", "Sc₃InN ends, before relaxing and in one cell of its face, in Sc₂N, ScIn at 2.2 Å"], "other_endings": ["with TiSi₂ ending in Ti, Si at 0.6 Å, Si at 2.2 Å, Ti at 2.8 Å, the search's own cells rank 0.16 J/m² behind in the same DFT, and that pair was taken no further", "with TiSi₂ ending in Si, Ti at 0.6 Å, Si₂ at 2.6 Å, the search's own cells rank 0.31 J/m² behind in the same DFT, and that pair was taken no further"], "bonding": "shortest distance across 2.67 Å (Sc–Si, the film's atom first); contacts within 1.17 times their covalent radii and 0.7 Å of both atoms' shortest: Sc–Si 31.9 per nm² at 2.67–3.29 Å", "structure": {"cell_A": [[7.045, 7.127, 0.0], [-7.045, 7.127, 0.0], [0.0, 0.0, 38.4]], "symbols": "Ti Si Si Ti Si Si Ti Si Si Ti Si Si Ti Si Si Ti Si Si Ti Si Si Ti Si Si Ti Si Si Ti Si Si Ti Si Si Ti Si Si Ti Si Si Ti Si Si Ti Si Si Ti Si Si Ti Si Si Ti Si Si Ti Si Si Ti Si Si Ti Si Si Ti Si Si Ti Si Si Ti Si Si Ti Si Si Ti Si Si Ti Si Si Ti Si Si Ti Si Si Ti Si Si Ti Si Si Ti Si Si Sc In Sc Sc N Sc In Sc Sc N Sc In Sc Sc N Sc In Sc Sc N Sc In Sc Sc N Sc In Sc Sc N Sc In Sc Sc N Sc In Sc Sc N Sc In Sc Sc N Sc In Sc Sc N Sc In Sc Sc N Sc In Sc Sc N Sc In Sc Sc N Sc In Sc Sc N Sc In Sc Sc N", "substrate_atoms": 96, "positions_from_the_learned_potential_A": [[-3.53, 4.45, 6.72], [-1.76, 6.24, 6.9], [-1.76, 4.45, 8.63], [-3.52, 6.23, 9.3], [-3.52, 4.45, 11.25], [-1.76, 6.24, 11.26], [-1.76, 4.45, 13.24], [-3.52, 6.24, 13.82], [-0.01, 4.45, 15.41], [-1.76, 6.27, 16.03], [-1.77, 4.45, 17.94], [-3.52, 6.31, 17.95], [-3.53, 8.02, 6.72], [-1.76, 9.8, 6.9], [-1.76, 8.02, 8.63], [-3.52, 9.8, 9.3], [-3.52, 8.02, 11.25], [-1.76, 9.8, 11.26], [-1.76, 8.02, 13.24], [-3.52, 9.8, 13.82], [0.01, 8.03, 15.41], [-1.76, 9.8, 16.02], [-1.75, 7.99, 18.16], [-3.53, 9.77, 17.98], [-0.0, 0.89, 6.72], [1.76, 2.67, 6.9], [-5.28, 8.02, 8.63], [0.0, 2.67, 9.3], [0.0, 0.89, 11.25], [1.76, 2.67, 11.26], [-5.28, 8.02, 13.24], [-0.0, 2.67, 13.83], [-3.53, 8.03, 15.41], [1.74, 2.66, 16.02], [-5.35, 8.0, 17.94], [0.04, 2.67, 18.15], [-0.0, 4.45, 6.72], [1.76, 6.24, 6.9], [1.76, 4.45, 8.63], [0.0, 6.23, 9.3], [-0.0, 4.45, 11.25], [1.76, 6.24, 11.26], [1.76, 4.45, 13.24], [-0.01, 6.24, 13.83], [3.52, 4.44, 15.41], [1.77, 6.24, 16.0], [1.82, 4.47, 17.94], [0.04, 6.18, 17.99], [-0.0, 8.02, 6.72], [1.76, 9.8, 6.9], [1.76, 8.02, 8.63], [0.0, 9.8, 9.3], [0.0, 8.02, 11.25], [1.76, 9.8, 11.26], [1.76, 8.02, 13.24], [-0.0, 9.8, 13.82], [3.54, 8.02, 15.41], [1.8, 9.81, 16.02], [1.71, 8.01, 17.94], [0.01, 9.83, 17.98], [-0.0, 11.58, 6.72], [-5.29, 6.24, 6.9], [1.76, 11.58, 8.63], [0.0, 13.36, 9.3], [0.0, 11.58, 11.25], [-5.28, 6.24, 11.26], [1.76, 11.58, 13.24], [-0.01, 13.36, 13.83], [-3.49, 4.47, 15.41], [-5.28, 6.23, 15.95], [1.83, 11.61, 17.93], [0.01, 13.29, 17.95], [3.52, 4.45, 6.72], [5.28, 6.24, 6.9], [-1.76, 11.58, 8.63], [3.52, 6.23, 9.3], [3.52, 4.45, 11.25], [5.28, 6.24, 11.26], [-1.76, 11.58, 13.24], [3.53, 6.23, 13.83], [0.01, 11.57, 15.41], [5.29, 6.2, 16.03], [-1.77, 11.61, 18.15], [3.49, 6.3, 17.99], [3.52, 8.02, 6.72], [-1.76, 2.67, 6.9], [5.28, 8.02, 8.63], [3.52, 9.8, 9.3], [3.52, 8.02, 11.25], [-1.76, 2.67, 11.26], [5.28, 8.02, 13.24], [3.53, 9.8, 13.83], [-0.02, 0.88, 15.41], [-1.76, 2.67, 16.0], [5.3, 8.03, 17.95], [3.5, 9.81, 18.16], [-5.28, 6.24, 31.68], [0.36, 1.96, 31.59], [-4.57, 8.37, 29.52], [6.7, 6.95, 29.52], [-5.28, 6.23, 29.51], [-5.27, 6.24, 27.31], [0.36, 1.96, 27.27], [-4.57, 8.38, 25.1], [6.7, 6.95, 25.1], [-5.28, 6.24, 25.1], [-5.27, 6.24, 22.82], [0.38, 1.98, 22.88], [-4.11, 8.06, 20.29], [-0.09, 0.29, 20.31], [-5.28, 6.23, 20.77], [-1.05, 4.81, 31.68], [-2.46, 7.66, 31.59], [-0.34, 6.95, 29.52], [-3.16, 5.52, 29.52], [-1.05, 4.81, 29.51], [-1.05, 4.81, 27.31], [-2.46, 7.66, 27.27], [-0.34, 6.95, 25.1], [-3.16, 5.53, 25.1], [-1.05, 4.81, 25.1], [-1.12, 4.77, 22.84], [-2.45, 7.65, 22.89], [-0.46, 6.95, 20.55], [-3.41, 5.05, 20.3], [-1.09, 4.79, 20.82], [0.36, 9.09, 31.68], [-1.05, 11.94, 31.59], [1.07, 11.22, 29.52], [-1.75, 9.8, 29.52], [0.36, 9.08, 29.51], [0.36, 9.09, 27.31], [-1.05, 11.94, 27.27], [1.07, 11.23, 25.1], [-1.75, 9.8, 25.1], [0.36, 9.09, 25.1], [0.32, 9.17, 22.84], [-1.06, 11.96, 22.89], [0.61, 11.51, 20.3], [-1.76, 9.81, 20.3], [0.33, 9.04, 20.83], [4.59, 7.66, 31.68], [3.18, 10.51, 31.59], [-1.75, 2.67, 29.52], [2.48, 8.37, 29.52], [4.59, 7.66, 29.51], [4.59, 7.67, 27.31], [3.18, 10.51, 27.27], [-1.75, 2.68, 25.1], [2.47, 8.38, 25.1], [4.59, 7.67, 25.1], [4.66, 7.71, 22.84], [3.16, 10.5, 22.88], [-1.75, 2.68, 20.32], [2.46, 8.45, 20.52], [4.62, 7.68, 20.82], [3.18, 3.39, 31.68], [1.77, 6.24, 31.59], [3.88, 5.52, 29.52], [1.07, 4.1, 29.52], [3.18, 3.38, 29.51], [3.18, 3.39, 27.31], [1.77, 6.24, 27.27], [3.88, 5.53, 25.1], [1.07, 4.1, 25.1], [3.18, 3.39, 25.1], [3.22, 3.31, 22.84], [1.77, 6.24, 22.82], [4.0, 5.54, 20.56], [1.09, 4.03, 20.52], [3.21, 3.46, 20.83]], "relaxed_positions_A": [[-3.53, 4.45, 6.72], [-1.76, 6.24, 6.9], [-1.76, 4.45, 8.63], [-3.52, 6.23, 9.3], [-3.52, 4.45, 11.25], [-1.76, 6.24, 11.26], [-1.76, 4.45, 13.24], [-3.52, 6.24, 13.82], [-0.01, 4.46, 15.44], [-1.76, 6.26, 16.01], [-1.78, 4.43, 17.96], [-3.52, 6.33, 17.99], [-3.53, 8.02, 6.72], [-1.76, 9.8, 6.9], [-1.76, 8.02, 8.63], [-3.52, 9.8, 9.3], [-3.52, 8.02, 11.25], [-1.76, 9.8, 11.26], [-1.76, 8.02, 13.24], [-3.52, 9.8, 13.83], [0.0, 8.03, 15.45], [-1.76, 9.8, 15.99], [-1.73, 8.01, 18.19], [-3.5, 9.76, 18.0], [-0.0, 0.89, 6.72], [1.76, 2.67, 6.9], [-5.28, 8.02, 8.63], [0.0, 2.67, 9.3], [0.0, 0.89, 11.25], [1.76, 2.67, 11.26], [-5.28, 8.02, 13.24], [0.0, 2.67, 13.82], [-3.52, 8.02, 15.43], [1.75, 2.66, 16.01], [-5.37, 8.02, 17.98], [0.0, 2.69, 18.19], [-0.0, 4.45, 6.72], [1.76, 6.24, 6.9], [1.76, 4.45, 8.63], [0.0, 6.23, 9.3], [0.0, 4.45, 11.25], [1.76, 6.24, 11.26], [1.76, 4.45, 13.24], [-0.0, 6.24, 13.84], [3.52, 4.44, 15.45], [1.76, 6.24, 16.03], [1.83, 4.47, 18.01], [0.02, 6.16, 18.05], [-0.0, 8.02, 6.72], [1.76, 9.8, 6.9], [1.76, 8.02, 8.63], [0.0, 9.8, 9.3], [0.0, 8.02, 11.25], [1.76, 9.8, 11.26], [1.76, 8.02, 13.24], [-0.01, 9.8, 13.83], [3.53, 8.02, 15.44], [1.77, 9.81, 16.01], [1.69, 8.01, 18.01], [-0.02, 9.84, 18.0], [-0.0, 11.58, 6.72], [-5.29, 6.24, 6.9], [1.76, 11.58, 8.63], [0.0, 13.36, 9.3], [0.0, 11.58, 11.25], [-5.28, 6.24, 11.26], [1.76, 11.58, 13.24], [-0.0, 13.36, 13.82], [-3.51, 4.46, 15.42], [-5.28, 6.24, 15.98], [1.85, 11.58, 17.98], [-0.0, 13.27, 17.99], [3.52, 4.45, 6.72], [5.28, 6.24, 6.9], [-1.76, 11.58, 8.63], [3.52, 6.23, 9.3], [3.52, 4.45, 11.25], [5.28, 6.24, 11.26], [-1.76, 11.58, 13.24], [3.53, 6.23, 13.84], [0.0, 11.58, 15.43], [5.29, 6.22, 16.01], [-1.79, 11.59, 18.19], [3.5, 6.31, 18.05], [3.52, 8.02, 6.72], [-1.76, 2.67, 6.9], [5.28, 8.02, 8.63], [3.52, 9.8, 9.3], [3.52, 8.02, 11.25], [-1.76, 2.67, 11.26], [5.28, 8.02, 13.24], [3.52, 9.8, 13.82], [-0.01, 0.88, 15.43], [-1.76, 2.67, 15.97], [5.31, 8.04, 17.96], [3.52, 9.78, 18.19], [-5.28, 6.23, 31.74], [0.36, 1.96, 31.65], [-4.57, 8.37, 29.58], [6.7, 6.95, 29.58], [-5.28, 6.23, 29.57], [-5.28, 6.24, 27.36], [0.36, 1.96, 27.33], [-4.57, 8.37, 25.15], [6.7, 6.95, 25.15], [-5.28, 6.24, 25.15], [-5.28, 6.24, 22.87], [0.38, 1.97, 22.93], [-4.17, 8.15, 20.36], [-0.14, 0.24, 20.37], [-5.28, 6.24, 20.82], [-1.05, 4.81, 31.74], [-2.46, 7.66, 31.65], [-0.34, 6.95, 29.58], [-3.16, 5.52, 29.58], [-1.05, 4.81, 29.57], [-1.05, 4.81, 27.36], [-2.46, 7.66, 27.33], [-0.34, 6.95, 25.15], [-3.16, 5.53, 25.15], [-1.05, 4.81, 25.15], [-1.1, 4.79, 22.91], [-2.45, 7.65, 22.94], [-0.46, 6.95, 20.6], [-3.37, 5.11, 20.37], [-1.12, 4.8, 20.88], [0.36, 9.08, 31.74], [-1.05, 11.94, 31.65], [1.06, 11.22, 29.58], [-1.75, 9.8, 29.58], [0.36, 9.08, 29.57], [0.36, 9.09, 27.36], [-1.05, 11.94, 27.33], [1.06, 11.23, 25.15], [-1.76, 9.8, 25.15], [0.36, 9.09, 25.15], [0.33, 9.14, 22.91], [-1.05, 11.95, 22.94], [0.65, 11.45, 20.36], [-1.76, 9.8, 20.44], [0.35, 9.1, 20.89], [4.59, 7.66, 31.74], [3.17, 10.51, 31.65], [-1.75, 2.67, 29.58], [2.47, 8.37, 29.58], [4.59, 7.66, 29.57], [4.59, 7.66, 27.36], [3.18, 10.51, 27.33], [-1.75, 2.67, 25.15], [2.47, 8.38, 25.15], [4.59, 7.66, 25.15], [4.63, 7.69, 22.91], [3.16, 10.5, 22.93], [-1.76, 2.67, 20.46], [2.46, 8.45, 20.57], [4.66, 7.67, 20.88], [3.18, 3.38, 31.74], [1.77, 6.23, 31.65], [3.88, 5.52, 29.58], [1.06, 4.1, 29.58], [3.18, 3.38, 29.57], [3.18, 3.39, 27.36], [1.77, 6.24, 27.33], [3.88, 5.52, 25.15], [1.06, 4.1, 25.15], [3.18, 3.39, 25.15], [3.2, 3.33, 22.91], [1.77, 6.24, 22.88], [3.99, 5.52, 20.61], [1.08, 4.02, 20.57], [3.19, 3.38, 20.89]], "largest_force_eV_per_A": 0.02}, "notes_on_the_results": {"warnings": ["Alone, the slab of TiSi₂ has rearranged, moving an atom of Si by 2.1 Å. Its bare levels are that slab's, and the work is measured against it.", "The method joins the film to the table's slab again only where under 0.5 J/m² of work is left, so this joined cell is the search's own, and may not be the lowest. A lower one would have a higher work, and could have another line-up and dipole.", "The comparison with measurements had each search's own bare slabs and joined cell, so it doesn't test a work that is found this way."]}, "run_times": ["structure search with the learned potential PET-MAD and D3 (171 atoms): 289 s on 16 vCPUs (Intel Xeon).", "r²SCAN+rVV10 relaxation of a slab in our DFT code, 7 runs (75 to 171 atoms): 71 to 479 s each on 16 vCPUs (Intel Xeon).", "r²SCAN+rVV10 single point of a slab in our DFT code, 7 runs (75 to 171 atoms): 86 to 655 s each on 16 vCPUs (AMD EPYC, Intel Xeon).", "r²SCAN+rVV10 single point of the table's slab in our DFT code (96 atoms): 107 s on 16 vCPUs (Intel Xeon)."]}